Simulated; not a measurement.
{"formula": "Li2TlBiBr6", "space_group": "R-3", "property": "refractive index and optical absorption", "method": {"name": "r²SCAN with spin–orbit coupling, by independent particles, with the shift that would give HSE06's gap without the coupling, and without excitons, local fields or phonons", "program": "dft", "known_error": "In our tests it missed 15 measured gaps of compounds of Tl, Pb or Bi by 0.4 eV on average, mostly too low, and eight refractive indices were 4% too high."}, "notes": ["Each transition is smeared by 0.1 eV, which limits how well an onset is placed.", "In our tests on five halides of Tl or Pb, HSE06's gap with the coupling was 0.4 to 1.0 eV narrower than the measured one.", "The remaining notes are on the crystal's structure and ground state.", "Without spin–orbit coupling, the gap in r²SCAN+rVV10 of a compound of Pb, Bi or Po can be far wider than the real one, as it is in PbTe and Bi₂Te₃.", "With spin–orbit coupling a gap in r²SCAN+rVV10 is usually too narrow, so it needn't be nearer the real one than the gap without."], "values": {"refractive_index_at_long_wavelengths": 2.1, "electronic_permittivity": 4.43, "refractive_index_at_589_nm": 2.28, "refractive_index_at_589_nm_by_polarisation": {"across c": 2.28, "along c": 2.3}, "birefringence_at_long_wavelengths": 0.016, "birefringence_at_589_nm": 0.022, "abbe_number": null, "onset_of_direct_absorption_at_1_per_μm_eV": 2.49, "onset_above_band_gap_eV": 0.05, "onset_of_direct_absorption_at_10_per_μm_eV": 3.04, "direct_absorption_at_589_nm_per_μm": 0, "efficiency_of_an_ideal_solar_cell_0.5_μm_thick_by_direct_absorption_percent": 12.3}, "structure": {"cell": {"a": 6.935, "c": 23.436}, "sites": [["Li", "6c", 0, 0, 0.1689], ["Tl", "3a", 0, 0, 0], ["Bi", "3b", 0, 0, 0.5], ["Br", "18f", 0.0054, 0.3473, 0.4329]], "relaxed_in": "r²SCAN+rVV10", "starting_structure": "a calculated one from the Alexandria database"}, "ground_state": {"method": "r²SCAN+rVV10", "program": "dft", "energy_above_hull_meV_per_atom": 33, "magnetic_order": "none"}, "notes_on_the_results": {"notes": ["Every transition is moved up by 0.32 eV, which without the coupling would make the least direct gap 3.50 eV, as in HSE06. The coupling narrows r²SCAN's least direct gap by 1.07 eV, to 2.12 eV, which the shift makes 2.44 eV. The band gap is taken as 2.44 eV too, since the change in r²SCAN's would leave the one in HSE06 at 2.46 eV, above that direct gap.", "The polarisations' onsets lie close together: their spread, from where one reaches 1 per μm to where all do, is 0.02 eV.", "Up to 9 eV, the mean ε₂, smoothed by 0.1 eV, has peaks of 4.0 at 3.3 eV, 4.3 at 4.5 eV and 4.6 at 5.6 eV.", "The mean index rises by 0.2287 from 656 to 486 nm, for an Abbe number of 5.6, which doesn't count, since the crystal absorbs at or near those wavelengths.", "Sunlight (AM1.5G) offers 7.0 mA/cm² above the band gap of 2.44 eV, of which a film 500 nm thick on a mirror, with no reflection at its front, absorbs 6.3. With only the radiative loss of a perfect absorber with that gap, a film's efficiency would be 12.3%.", "Without the coupling, by the same functional and shift, absorption would reach 1 per μm at 3.58 eV, which is 0.08 eV above its band gap of 3.50 eV; the spread between polarisations would be 0.12 eV; the index at 589 nm would be 2.15; the Abbe number would be 13.2; a film's efficiency would be 1.0%."]}, "run_times": {"this_property": ["r²SCAN single point, 2 runs (10 atoms): 6 s (32 k-points) and 9 s (162 k-points) on 4 vCPUs (Intel Xeon).", "r²SCAN single point with band energies, 2 runs (10 atoms, 32 k-points): 12 s (bands at 25 k-points) and 18 s (bands at 50 k-points) on 4 vCPUs (Intel Xeon).", "HSE06 single point with band energies (10 atoms, 25 k-points, bands at 2 k-points): 12 s on 16 vCPUs (Intel Xeon).", "r²SCAN+SOC single point with band energies (10 atoms, 32 k-points, with a search for the band edges over many further k-points): 11 s on 16 vCPUs (AMD EPYC).", "r²SCAN+SOC single point with independent-particle optics (10 atoms, 81 k-points, 2,187-point k-mesh for the optics, 190 bands): 7.8 min on 16 vCPUs (AMD EPYC).", "r²SCAN single point with independent-particle optics (10 atoms, 81 k-points, 2,187-point k-mesh for the optics, 95 bands): 48 s on 16 vCPUs (AMD EPYC).", "r²SCAN single point with independent-particle optics (10 atoms, 4×4×4 k-mesh, 95 bands, k·p interpolation between the k-points): 54 s on 4 vCPUs (Intel Xeon).", "Together these used 2.5 vCPU-hours."]}}